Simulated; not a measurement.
{"formula": "Sc2Se3", "space_group": "Fddd", "property": "point defect", "of": {"defect": "Co on Sc's site", "site": ["Sc", "16g", 0.125, 0.125, 0.042]}, "method": {"name": "HSE06 supercell at one k-point, with the atoms held where r²SCAN left them after a search in PBEsol, and corrected for its size", "program": "VASP 6.6.1, with our DFT code for the band gap and the permittivities, and pydefect 0.10.1 for the correction", "known_error": "Twelve levels of V to Ni in five semiconductors, none an oxide or halide, lay 0.2 eV too near the valence band on average and up to 0.75."}, "notes": ["Where Co has a partly filled d or f shell, its levels are less sure, since its structures and spins are r²SCAN's, and a hybrid too can misplace such a shell.", "An electron that might trap itself beside it wasn't sought. Only the nearest neighbours are listed, so longer bonds may be left out."], "values": {"host_band_gap_eV": 1.46, "stable_charges": [0, -1], "transition_levels": [{"charges": "0/-1", "above_valence_band_eV": 0.01, "below_conduction_band_eV": 1.45}]}, "structure": {"origin_choice": 2, "cell": {"a": 7.724, "b": 10.88, "c": 23.077}, "sites": [["Sc", "16g", 0.125, 0.125, 0.042], ["Sc", "16g", 0.125, 0.125, 0.3762], ["Se", "16e", 0.3704, 0.125, 0.125], ["Se", "32h", 0.1198, 0.3722, 0.2066]], "relaxed_in": "r²SCAN", "starting_structure": "a calculated one from the Materials Project"}, "ground_state": {"method": "r²SCAN", "program": "our DFT code", "energy_above_hull_meV_per_atom": 0, "magnetic_order": "none"}, "notes_on_the_results": {"notes": ["Charges from +2 to −2 were calculated, in a supercell of 60 atoms whose images lie 10.9 Å apart. There, at one mean-value k-point, away from Γ, VASP relaxed 25 defect structures with PBEsol, and then, with r²SCAN, the best at each charge that the defect held. A relaxation stops, often at its first step in the second functional, once it is predicted to gain under 4 meV more in the first or 8 meV in the second, and that gain is counted. One that runs out of steps may have up to 50 meV left. The size correction (after Kumagai and Oba) uses a static permittivity of 21 to 22 by axis. Of two sites it is on the one that is lowest at a charge of 0, by 0.55 eV in PBEsol. Its other charges were started only there, and on another site its levels may differ.", "VASP then ran HSE06 on three of the defect's structures and on the perfect cell, with the atoms held. Those are the states that were stable in r²SCAN or might become so, and the hybrid hasn't tested any other charge. The valence-band top is the perfect cell's highest level, moved by r²SCAN's step from its k-point to the true top, and the gap of 1.5 eV is HSE06's by our DFT code.", "As the Fermi level rises through the gap, the defect's charge goes from 0 to −1. (0/−1) lies 0.01 eV above the valence-band top and 1.45 eV below the conduction-band bottom. No positive state was found to be stable in the gap.", "Counting from the valence-band top, the study from r²SCAN's energies, in the same gap, has (0/−1) at 0.61 eV; (−1/−2) at 1.16 eV.", "At a charge of 0, it has 6 Se at 2.40 to 2.64 Å, where Sc had 6 Se at 2.69 to 2.73 Å. At a charge of −1, with three unpaired electrons and 91% of the atoms' spin on one Co, it has 4 Se at 2.47 to 2.57 Å, where Sc had 6 Se at 2.69 to 2.73 Å (of which 2 Se are now 3.14 Å away), and lies 0.5 Å off the site.", "The remaining notes are on the crystal's structure and ground state.", "At its size, the gap in r²SCAN is typically 20 to 40% too narrow, by our tests, and can be under half the real one."]}, "run_times": {"this_property": ["Our DFT code, r²SCAN single point (20 atoms, 25 k-points): 17 s on 4 vCPUs (Intel Xeon Platinum 8488C).", "Our DFT code, HSE06 single point (20 atoms, 32 k-points): 48 min on 32 vCPUs (AMD EPYC).", "Our DFT code, r²SCAN single point with band energies (20 atoms, 63 k-points, bands at 4 k-points): 27 s on 4 vCPUs (AMD EPYC).", "Our DFT code, r²SCAN DFPT Γ-point phonons, permittivity and Born charges with their ground state (20 atoms, 48 k-points, further k-points of its own for the field's response): 8 s on one H100 GPU.", "pydefect, finite-size charge corrections, 32 runs: 2 to 4 s each on 4 vCPUs, summing to 86 s.", "Its runs, timed or not, include those on the perfect crystal, and the semilocal search for the defect's structures."]}}